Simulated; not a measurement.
{"formula": "CsAgMgS2", "space_group": "Cmme", "property": "spin–orbit splittings at the band edges", "method": {"name": "r²SCAN with spin–orbit coupling", "program": "dft", "known_error": "In our tests on 11 semiconductors with no atom heavier than tellurium, r²SCAN's split-off energies were typically 5% under the measured ones (in Carrier and Wei, arXiv:cond-mat/0403409), while its gaps are usually too narrow, and its spin splittings have had only one test against measurement (Sakano et al., arXiv:1205.3005)."}, "notes": ["The bands, and so the gap, were made self-consistent with spin–orbit coupling, with no atom moved.", "The crystal has an inversion, which with time reversal keeps every level twofold, so no band's spins are split.", "Coordinates of k are in the reciprocal axes of the conventional cell.", "The remaining notes are on the crystal's structure and ground state.", "r²SCAN+rVV10 puts Cu's and Ag's filled d levels too high, so such a compound's gap is typically 0.6 to 1.1 eV too narrow, and can close."], "structure": {"cell": {"a": 6.165, "b": 14.066, "c": 6.169}, "sites": [["Cs", "4g", 0, 0.25, 0.2271], ["Ag", "4c", 0, 0, 0], ["Mg", "4b", 0.25, 0, 0.5], ["S", "8m", 0, 0.1048, 0.6997]], "relaxed_in": "r²SCAN+rVV10", "starting_structure": "a calculated one, made by putting other elements into a structure from the Materials Project or the Crystallography Open Database and relaxing it with the learned potential PET-OMat"}, "values": {"r²SCAN_gap_without_the_coupling_eV": 2.72, "r²SCAN_gap_with_the_coupling_eV": 2.7, "valence_top_at": "Γ", "conduction_bottom_at": "zone-boundary point k = (0, 1, 0)", "valence_spin_splitting_meV": 0, "valence_spin_splitting_coefficient_α_eV_Å": 0, "conduction_spin_splitting_meV": 0, "conduction_spin_splitting_coefficient_α_eV_Å": 0}, "ground_state": {"method": "r²SCAN+rVV10", "program": "dft", "energy_above_hull_meV_per_atom": 0, "magnetic_order": "none"}, "notes_on_the_results": {"notes": ["Without the coupling, neither edge is a threefold level that lies clear of the other bands, so no split-off energy is given."]}, "run_times": {"this_property": ["r²SCAN single point, 2 runs (10 atoms): 10 s (36 k-points) and 16 s (144 k-points) on 4 vCPUs (Intel Xeon).", "r²SCAN single point with band energies, 2 runs (10 atoms, 36 k-points): 11 s (bands at 8 k-points) and 22 s (bands at 63 k-points) on 4 vCPUs (Intel Xeon).", "r²SCAN+SOC single point with band energies (10 atoms, 36 k-points, with a search for the band edges over many further k-points): 15 s on 16 vCPUs (Intel Xeon).", "Together these used 7.9 vCPU-minutes."]}}